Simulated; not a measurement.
{"series": "Loss of Cl from InClₙH₃₋ₙ as a radical, in the gas", "what_changes": "the number of Cl ligands, n", "about": "These values are gathered from the members' own records, and the series may have further members that aren't given here. A pair of members is compared in the methods that have both. The methods disagree on it if two put it in opposite orders, each by more than any stated margin, and it's otherwise too close to tell if one is within that margin. Signs are counted likewise. A percentage is null where the mean size is within the margin. Agreement between methods doesn't show that they're right.", "quantities": [{"quantity": "the reaction's enthalpy at 298 K, in kJ/mol", "methods_and_checks": ["Single points, in Gaussian bases, on PBE0-D3(BJ) structures, with shared vibrational and spin–orbit terms. CCSD(T) is in a triple-zeta basis, with MP2's correction to quadruple zeta. A member may never have been made. The check that follows covers only the members that are marked as within it. On 36 measured main-group bond enthalpies (nearly all to H, halogens or alkyls, and none of them to Ga or In), ωB97M-V is off by a mean of 10 kJ/mol (3.1%), and passes the marks that were set beforehand."], "members": [{"member": "InH2Cl", "ωB97M-V": 414.4, "PBE0-D3(BJ)": 407.1, "r²SCAN-D4": 408.7, "ωB97M(2)": 411.6, "CCSD(T)": 406.1}, {"member": "InHCl2", "ωB97M-V": 387.7, "PBE0-D3(BJ)": 378.3, "r²SCAN-D4": 378.2, "ωB97M(2)": 384.9, "CCSD(T)": 378.6}, {"member": "InCl3", "ωB97M-V": 361.9, "PBE0-D3(BJ)": 352.0, "r²SCAN-D4": 352.8, "ωB97M(2)": 360.0, "CCSD(T)": 353.5}], "agreement": {"margin": 4.0, "all methods": {"on_each_member's_sign": {"agree": 3, "disagree": 0}, "on_each_pair's_order": {"agree": 3, "disagree": 0}}, "PBE0-D3(BJ) against ωB97M-V": {"on_each_member's_sign": {"agree": 3, "disagree": 0}, "on_each_pair's_order": {"agree": 3, "disagree": 0}, "mean_difference": -8.87, "mean_absolute_difference_as_percent_of_the_mean_size": 2.3, "mean_absolute_difference_in_changes_between_members_as_percent_of_their_mean_size": 5.0}, "r²SCAN-D4 against ωB97M-V": {"on_each_member's_sign": {"agree": 3, "disagree": 0}, "on_each_pair's_order": {"agree": 3, "disagree": 0}, "mean_difference": -8.1, "mean_absolute_difference_as_percent_of_the_mean_size": 2.1, "mean_absolute_difference_in_changes_between_members_as_percent_of_their_mean_size": 7.2}, "ωB97M(2) against ωB97M-V": {"on_each_member's_sign": {"agree": 3, "disagree": 0}, "on_each_pair's_order": {"agree": 3, "disagree": 0}, "mean_difference": -2.5, "mean_absolute_difference_as_percent_of_the_mean_size": 0.6, "mean_absolute_difference_in_changes_between_members_as_percent_of_their_mean_size": 1.7}, "CCSD(T) against ωB97M-V": {"on_each_member's_sign": {"agree": 3, "disagree": 0}, "on_each_pair's_order": {"agree": 3, "disagree": 0}, "mean_difference": -8.6, "mean_absolute_difference_as_percent_of_the_mean_size": 2.2, "mean_absolute_difference_in_changes_between_members_as_percent_of_their_mean_size": 1.5}}}, {"quantity": "the length of the bond that breaks, in Å", "methods_and_checks": ["Relaxed in PBE0-D3(BJ), in the DFT code. On 33 measured gas-phase bond lengths, PBE0-D3(BJ) is off by a mean of 0.009 Å (0.5%), and passes the marks that were set beforehand."], "members": [{"member": "InH2Cl", "PBE0-D3(BJ)": 2.345}, {"member": "InHCl2", "PBE0-D3(BJ)": 2.314}, {"member": "InCl3", "PBE0-D3(BJ)": 2.295}]}]}